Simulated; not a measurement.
{"formula": "Ag2MnGeS4", "space_group": "Pna2_1", "property": "band gap", "method": {"name": "HSE06, without phonons or spin–orbit coupling", "program": "dft", "known_error": "In our tests on eight chalcogenides of divalent manganese, HSE06 missed the measured gap by 0.3 eV on average, and was about 1 eV too narrow in the one oxide."}, "notes": ["The remaining notes are on the crystal's structure and ground state.", "r²SCAN can choose the wrong magnetic order, or give one to a crystal that really has none."], "structure": {"cell": {"a": 13.54, "b": 7.969, "c": 6.56}, "sites": [["Ag", "4a", 0.0746, 0.2415, 0], ["Ag", "4a", 0.1601, 0.9904, 0.4867], ["Mn", "4a", 0.1613, 0.4852, 0.4991], ["Ge", "4a", 0.0901, 0.737, 0.0037], ["S", "4a", 0.0659, 0.2468, 0.6117], ["S", "4a", 0.0962, 0.7295, 0.6641], ["S", "4a", 0.1635, 0.5104, 0.1314], ["S", "4a", 0.1668, 0.9713, 0.1046]], "relaxed_in": "r²SCAN", "starting_structure": "a guess, made by putting other elements into another crystal's structure, and relaxing or resizing it with learned potentials"}, "values": {"band_gap_eV": 2.33, "gap_type": "direct", "valence_top_at": "Γ", "conduction_bottom_at": "Γ", "least_direct_gap_eV": 2.33}, "ground_state": {"method": "r²SCAN", "program": "dft", "energy_above_hull_meV_per_atom": 0, "band_gap_eV": 1.52, "magnetic_order": "antiferromagnetic"}, "run_times": {"this_property": ["HSE06 single point with band energies (32 atoms, 18 k-points, bands at 7 k-points, spin-polarised): 3.3 min on 32 vCPUs (Intel Xeon)."]}}